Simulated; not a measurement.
{"formula": "Cs3PdH7", "space_group": "P4/mbm", "property": "relaxed structure and formation energy", "method": {"name": "r²SCAN", "program": "dft", "known_error": "On compounds other than oxides and halides in our tests, it missed measured formation enthalpies by 0.06 eV per atom and volumes by 1.6% on average. Its competing phases and elements may have used any of our builds. Put on one zero, their energies agreed within 0.13 meV per atom in nine of ten, but about one magnetic run in fifty ended in another state."}, "notes": ["A learned potential took the relaxation's first steps, and DFT finished it. No distortion of lower symmetry was looked for, except any that an order of spins or orbitals brings, so the crystal may be unstable against one.", "The hull is built from a list of measured and predicted phases of these elements, in the same method. Most of those were relaxed by a learned potential and then loosely by DFT, which in a few left the potential's cell as it was.", "In our tests the cohesive energies of 22 transition metals missed by 0.4 eV per atom on average, and a compound carries its elements' errors in proportion.", "The formation energy leaves out zero-point energy, which matters with so much hydrogen.", "A label such as Cs1 counts that element's sites, in the structure's order.", "The formation energy is relative to bcc Cs, fcc Pd (ferromagnetic in r²SCAN, unlike the real metal; the moments lower that metal by about 10 meV per Pd atom) and H₂ molecules.", "Our list of phases has no other structure of this formula, so none was compared.", "The gap in r²SCAN is typically 20 to 30% too narrow, by our tests."], "values": {"formation_energy_eV_per_atom": -0.28, "energy_above_hull_meV_per_atom": 3, "cohesive_energy_eV_per_atom": 2.33, "band_gap_eV": 2.3, "gap_is_direct": false, "least_direct_gap_eV": 2.5, "density_g_per_cm3": 3.87, "volume_Å3_per_atom": 19.97, "magnetic_order": "none", "dimensions_of_bonding": 3, "is_polar": false, "nearest_neighbours_Å": {"Pd–H": 1.63, "Cs–H": 3.05}, "neighbours": {"Cs1": "14 H (2 at 3.12, 4 at 3.25 and 8 at 3.66 Å)", "Cs2": "10 H (2 at 3.05, 4 at 3.19 and 4 at 3.22 Å)", "Pd": "6 H at 1.63 Å [PdH₆ octahedron]", "H1": "6 Cs (4 at 3.05 and 2 at 3.12 Å)", "H2": "1 Pd at 1.63 Å and 4 Cs (2 at 3.19 and 2 at 3.25 Å)", "H3": "1 Pd at 1.63 Å and 5 Cs (1 at 3.19, 2 at 3.22 and 2 at 3.66 Å)"}, "shortest_distances_of_other_pairs_Å": {"Cs–Pd": 3.86}, "lowest_mixture_of_other_formulas": [{"formula": "Cs2PdH6", "space_group": "Fm-3m", "share_of_atoms": 0.818, "formation_energy_eV_per_atom": -0.288, "structure_is_by_analogy": true}, {"formula": "CsH", "space_group": "Fm-3m", "share_of_atoms": 0.182, "formation_energy_eV_per_atom": -0.26, "structure_is_from": "the Materials Project"}], "energy_above_that_mixture_meV_per_atom": 3}, "structure": {"cell": {"a": 8.391, "c": 6.241}, "sites": [["Cs", "2a", 0, 0, 0], ["Cs", "4h", 0.1913, 0.6913, 0.5], ["Pd", "2d", 0, 0.5, 0], ["H", "2b", 0, 0, 0.5], ["H", "4g", 0.1372, 0.6372, 0], ["H", "8k", 0.4022, 0.9022, 0.1837]], "relaxed_in": "r²SCAN", "before_relaxation": {"source": "a guess, made by putting other elements into another crystal's structure, and relaxing or resizing it with learned potentials", "space_group": "P4/mbm", "cell": {"a": 8.331, "c": 6.343}, "sites": [["Cs", "2a", 0, 0, 0], ["Cs", "4h", 0.1878, 0.6878, 0.5], ["Pd", "2d", 0, 0.5, 0], ["H", "2b", 0, 0, 0.5], ["H", "4g", 0.138, 0.638, 0], ["H", "8k", 0.4015, 0.9015, 0.18]]}}, "notes_on_the_results": {"notes": ["The relaxed crystal is itself among the listed phases, one built by analogy with a form of Cs₃NiF₇.", "No moments survive from a start with parallel spins.", "The band gap is indirect, from Z to Γ. The least direct gap lies at Z."]}, "run_times": {"relaxation_and_ground_state": ["The learned potential PET-MAD, first guess at the structure, which DFT may not use (22 atoms): 12 s on 4 vCPUs (AMD EPYC).", "r²SCAN single point, 2 runs (22 atoms): 18 s (96 k-points) and 21 s (24 k-points, spin-polarised) on 4 vCPUs (Intel Xeon).", "r²SCAN relaxation (22 atoms, 24 k-points, 5 steps): 23 s on 4 vCPUs (Intel Xeon).", "r²SCAN single point with band energies (22 atoms, 24 k-points, bands at 59 k-points): 14 s on 16 vCPUs (Intel Xeon).", "r²SCAN single point with band energies (22 atoms, 24 k-points, bands at 20 k-points): 20 s on 4 vCPUs (Intel Xeon).", "Together these used 10 vCPU-minutes."]}}